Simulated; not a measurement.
{"formula": "YbAu2Si2", "space_group": "I4/mmm", "property": "plasma frequency and Fermi velocity", "method": {"name": "r²SCAN", "program": "The DFT code and BoltzTraP2 26.3.1", "known_error": "In our tests on 28 metals, its plasma frequencies missed the measured ones by 13% in the median and were mostly too high, most of all in the magnets Fe and FeSn, at 1.7 and 2.6 times the measured."}, "notes": ["BoltzTraP2 interpolated the bands from 525 irreducible k-points. The sums over the Fermi surface are at 300 K, without spin–orbit coupling. The plasma frequency is Drude's, unscreened. All electrons are taken to have one mean free path λ, which isn't calculated. Correlations that make electrons heavier are left out.", "The remaining notes are on the crystal's structure and ground state.", "r²SCAN binds trivalent Yb too weakly, by about 0.6 eV for each Yb atom beyond its usual error, and divalent YbCl₂ by 0.4, in our tests against measurement. It also puts Yb's filled 4f levels too high, which narrows the gap of a compound of divalent Yb or closes it."], "caution": "The crystal's structure or ground state is in some doubt; see the notes after the results.", "structure": {"cell": {"a": 4.281, "c": 10.079}, "sites": [["Yb", "2a", 0, 0, 0], ["Au", "4d", 0, 0.5, 0.25], ["Si", "4e", 0, 0, 0.3868]], "relaxed_in": "r²SCAN", "starting_structure": "a calculated one from the Materials Project"}, "values": {"plasma_frequency_eV": 4.77, "rms_fermi_velocity_1e5_m_per_s": 6.38, "resistivity_times_mean_free_path_1e-16_ohm_m2": 14.4, "lowest_plasma_frequency_eV": 4.66, "highest_plasma_frequency_eV": 4.99, "resistivity_times_mean_free_path_along_best_axis_1e-16_ohm_m2": 12.5, "resistivity_times_mean_free_path_along_worst_axis_1e-16_ohm_m2": 15.5}, "ground_state": {"method": "r²SCAN", "program": "dft", "energy_above_hull_meV_per_atom": 0, "magnetic_order": "none"}, "notes_on_the_results": {"notes": ["The plasma frequency is 4.66 eV in the ab plane and 4.99 along c, with a root mean square of 4.77. On their own k-mesh, these sums have 0.40 states per eV and atom at the Fermi level.", "The resistivity times λ is 15.5 × 10⁻¹⁶ Ω m² in the ab plane and 12.5 along c, with a harmonic mean of 14.4.", "The remaining notes are on the crystal's structure and ground state.", "Spin–orbit coupling takes the ground state's density of states at the Fermi level from 0.41 to 0.60 per eV per atom. So large a change may come from a sharp peak, and is then unreliable."]}, "run_times": {"this_property": ["r²SCAN single point with band energies, 4 runs (5 atoms, 512 k-points): from 14 s (bands at 89 k-points) to 21 s (bands at 320 k-points) on 4 vCPUs (AMD EPYC), summing to 70 s.", "r²SCAN single point with band energies (5 atoms, 512 k-points, bands at 525 k-points): 11 s on 16 vCPUs (AMD EPYC).", "BoltzTraP2, band interpolation and Boltzmann transport, 3 runs (5 atoms, 9 bands): from 29 s (89 irreducible k-points) to 33 s (525 irreducible k-points) on 4 vCPUs (AMD EPYC), summing to 95 s.", "Together these used 14 vCPU-minutes."]}}